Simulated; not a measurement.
{"formula": "Zr2WO4(PO4)2", "space_group": "Pbcn", "property": "elastic stiffness", "method": {"name": "r²SCAN, from the stresses under strains of about 1% with the atoms relaxed, at 0 K", "program": "dft", "known_error": "In our tests of r²SCAN on semiconductors and insulators without moments, the bulk modulus was typically 6% from the measured one (167 crystals), and the shear modulus 4%, mostly too high (57)."}, "notes": ["The constants are the independent ones, in Voigt's notation, with x along a and y in the plane of a and b.", "The first three moduli are a polycrystal's, as Hill's means of Reuss's and Voigt's bounds, and they give the sound speeds and the Debye temperature. The hydrostatic bulk modulus is a single crystal's, in the limit of zero pressure. The minimum conductivity is Cahill's estimate of what vibrations alone would carry in the same solid fully disordered, at high temperature, and isn't the crystal's.", "An elastically stable crystal can still have unstable vibrations.", "The values leave out spin–orbit coupling.", "The remaining notes are on the crystal's structure and ground state.", "In a wide-gap oxide of Ti, V, Nb, Ta, Mo or W, the gap in r²SCAN is typically 0 to 15% below the measured edge of absorption, by our tests."], "structure": {"cell": {"a": 12.385, "b": 9.23, "c": 9.407}, "sites": [["Zr", "8d", 0.1307, 0.226, 0.0479], ["W", "4c", 0, 0.5384, 0.25], ["P", "8d", 0.1433, 0.1169, 0.3947], ["O", "8d", 0.0279, 0.1698, 0.4168], ["O", "8d", 0.0701, 0.3503, 0.8727], ["O", "8d", 0.0939, 0.4263, 0.1602], ["O", "8d", 0.1517, 0.0449, 0.9289], ["O", "8d", 0.1764, 0.1412, 0.239], ["O", "8d", 0.2192, 0.2008, 0.4935]], "relaxed_in": "r²SCAN", "starting_structure": "a calculated one from the Materials Project"}, "values": {"bulk_modulus_GPa": 67.4, "shear_modulus_GPa": 36.7, "young_modulus_GPa": 93.1, "poisson_ratio": 0.27, "elastically_stable": true, "elastic_constants_GPa": {"C11": 84.6, "C12": 30.4, "C13": 32.6, "C22": 139, "C23": 73.9, "C33": 150, "C44": 49.1, "C55": 30.4, "C66": 30.6}, "density_g_per_cm3": 3.83, "hydrostatic_bulk_modulus_GPa": 63.0, "bulk_modulus_bounds_GPa": [63.0, 71.9], "shear_modulus_bounds_GPa": [35.5, 37.8], "universal_anisotropy_index": 0.46, "bulk_over_shear_modulus": 1.84, "young_moduli_along_x_y_z_GPa": [75.5, 99.8, 107], "linear_compressibilities_along_x_y_z_per_TPa": [9.43, 3.64, 2.82], "longitudinal_sound_speed_km_per_s": 5.51, "transverse_sound_speed_km_per_s": 3.09, "mean_sound_speed_km_per_s": 3.44, "debye_temperature_K": 408, "minimum_lattice_thermal_conductivity_W_per_m_K": 1.0}, "measured": ["Measured: Poisson's ratio 0.25 (ceramic, about 97% dense, sintered with MgO additive).", "Measured: Young's modulus 74 GPa (ceramic, sintered with MgO additive, about 97% dense).", "Measured: Young's modulus 74 GPa (ceramic, about 97% dense, sintered with MgO additive).", "Measured: bulk modulus 61.3 GPa (298 K)."], "ground_state": {"method": "r²SCAN", "program": "dft", "energy_above_hull_meV_per_atom": 5, "magnetic_order": "none"}, "run_times": {"this_property": ["r²SCAN relaxation in a fixed cell for the elastic constants, 7 runs (68 atoms, 24 k-points): from 39 s (5 steps) to 86 s (7 steps) on 16 vCPUs (AMD EPYC), summing to 7.5 min."]}}